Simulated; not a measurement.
{"formula": "Ta5NbSb2", "space_group": "P-4m2", "property": "relaxed structure and formation energy", "method": {"name": "r²SCAN", "program": "dft", "known_error": "On compounds other than oxides and halides in our tests, it missed measured formation enthalpies by 0.06 eV per atom and volumes by 1.6% on average. Its competing phases and elements may have used any of our builds. Put on one zero, their energies agreed within 0.13 meV per atom in nine of ten, but about one magnetic run in fifty ended in another state."}, "notes": ["A learned potential took the relaxation's first steps, and DFT finished it. No distortion of lower symmetry was looked for, except any that an order of spins or orbitals brings, so the crystal may be unstable against one.", "The values with spin–orbit coupling rest on a further run, with no atom moved. All the others leave it out.", "The hull is built from a list of measured and predicted phases of these elements, in the same method. Most of those were relaxed by a learned potential and then loosely by DFT, which in a few left the potential's cell as it was.", "In our tests the cohesive energies of 22 transition metals missed by 0.4 eV per atom on average, and a compound carries its elements' errors in proportion.", "The states at the Fermi level are averaged over about 0.1 eV.", "A label such as Ta1 counts that element's sites, in the structure's order.", "The formation energy is relative to bcc Ta, bcc Nb and rhombohedral Sb.", "Our list of phases has no other structure of this formula, so none was compared."], "values": {"formation_energy_eV_per_atom": -0.196, "energy_above_hull_meV_per_atom": 1, "cohesive_energy_eV_per_atom": 6.61, "band_gap_eV": 0.0, "states_at_fermi_level_per_eV_per_atom": 0.3, "unenhanced_sommerfeld_coefficient_mJ_per_K2_per_mol_of_atoms": 0.71, "density_g_per_cm3": 14.07, "volume_Å3_per_atom": 18.31, "magnetic_order": "none", "formation_energy_with_spin_orbit_eV_per_atom": -0.202, "band_gap_with_spin_orbit_eV": 0.0, "states_at_fermi_level_with_spin_orbit_per_eV_per_atom": 0.26, "dimensions_of_bonding": 3, "is_polar": false, "nearest_neighbours_Å": {"Ta–Nb": 2.63, "Ta–Ta": 2.63, "Ta–Sb": 2.94}, "neighbours": {"Ta1": "2 Nb at 2.63 Å (180° apart), 4 Sb at 2.95 Å and 8 Ta at 3.23 Å", "Ta2": "8 Ta (2 at 2.63 to 2.64 and 6 at 3.21 to 3.24 Å), 4 Sb (1 at 2.94 and 3 at 2.95 Å) and 2 Nb at 3.23 Å", "Nb": "10 Ta (2 at 2.63 and 8 at 3.23 Å) and 4 Sb at 2.94 Å", "Sb": "10 Ta (2 at 2.94 and 8 at 2.95 Å) and 2 Nb at 2.94 Å [icosahedron]"}, "lowest_mixture_of_other_formulas": [{"formula": "Ta3Sb", "space_group": "Pm-3n", "share_of_atoms": 0.833, "formation_energy_eV_per_atom": -0.164, "structure_is_from": "the Materials Project"}, {"formula": "Nb3Sb", "space_group": "Pm-3n", "share_of_atoms": 0.167, "formation_energy_eV_per_atom": -0.364, "structure_is_from": "the Materials Project"}], "energy_above_that_mixture_meV_per_atom": 1}, "structure": {"cell": {"a": 5.276, "c": 5.262}, "sites": [["Ta", "1a", 0, 0, 0], ["Ta", "4k", 0.2503, 0.5, 0.2485], ["Nb", "1d", 0, 0, 0.5], ["Sb", "2g", 0, 0.5, 0.7488]], "relaxed_in": "r²SCAN", "before_relaxation": {"source": "a calculated one from the Open Quantum Materials Database", "space_group": "P-4m2", "cell": {"a": 5.299, "c": 5.29}, "sites": [["Ta", "1a", 0, 0, 0], ["Ta", "4k", 0.2503, 0.5, 0.2495], ["Nb", "1d", 0, 0, 0.5], ["Sb", "2g", 0, 0.5, 0.7499]]}}, "notes_on_the_results": {"notes": ["The relaxed crystal is itself among the listed phases, one from OQMD.", "No lower state came from starting with parallel spins."]}, "run_times": {"relaxation_and_ground_state": ["The learned potential PET-MAD, first guess at the structure, which DFT may not use (8 atoms): 13 s on 4 vCPUs (AMD EPYC).", "r²SCAN single point, 5 runs (8 atoms): from 10 s (250 k-points, light settings) to 20 s (250 k-points, spin-polarised, light settings) on 4 vCPUs (AMD EPYC), summing to 80 s.", "r²SCAN relaxation (8 atoms, 250 k-points, 5 steps): 27 s on 4 vCPUs (AMD EPYC).", "r²SCAN single point with band energies, 3 runs (8 atoms, 288 k-points): from 13 s (bands at 6 k-points) to 46 s (bands at 157 k-points) on 4 vCPUs (AMD EPYC), summing to 83 s.", "r²SCAN single point with band energies (8 atoms, 288 k-points, bands at 461 k-points): 23 s on 16 vCPUs (AMD EPYC).", "r²SCAN single point with density of states (8 atoms, 128 k-points, 1,024-point k-mesh for the density of states): 32 s on 4 vCPUs (AMD EPYC).", "r²SCAN+SOC single point with density of states (8 atoms, 128 k-points, 1,024-point k-mesh for the density of states): 20 s on 16 vCPUs (AMD EPYC).", "Together these used 27 vCPU-minutes."]}}